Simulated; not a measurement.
{"formula": "C18H38N4O7", "space_group": "C2", "property": "relaxed structure and formation energy", "method": {"name": "r²SCAN+rVV10", "program": "dft", "known_error": "On molecular and organic crystals with hydrogen in our tests, none with a Hubbard U, it put 14 formation energies 0.1 eV per atom below their measured enthalpies, and made volumes 5% too small, on average. Its competing phases and elements may have used any of our builds. Put on one zero, their energies agreed within 0.13 meV per atom in nine of ten, but about one magnetic run in fifty ended in another state."}, "notes": ["The hull is built from a list of measured and predicted phases of these elements, in the same method. Most of those were relaxed by a learned potential and then loosely by DFT, which in a few left the potential's cell as it was.", "The formation energy leaves out zero-point energy, which matters with so much hydrogen, and in our tests those of compounds rich in N–H bonds lay 0.06 to 0.19 eV per atom below their measured enthalpies.", "The cohesive energy is relative to free atoms, and not to free molecules.", "An organic compound can lie far above the hull and still keep, since its bonds change only over high barriers.", "The groups are judged by their atoms' distances, and leave out bonds to metals.", "A label such as C1 counts that element's sites, in the structure's order.", "The formation energy is relative to graphite, H₂ molecules, O₂ molecules and N₂ molecules.", "Our list of phases has no other structure of this formula, so none was compared.", "In a crystal of molecules, the gap in r²SCAN+rVV10 was typically 35 to 45% narrower than by G₀W₀ in our tests."], "values": {"formation_energy_eV_per_atom": -0.398, "energy_above_hull_meV_per_atom": 85, "cohesive_energy_eV_per_atom": 4.38, "band_gap_eV": 5.18, "gap_is_direct": false, "least_direct_gap_eV": 5.3, "density_g_per_cm3": 1.29, "volume_Å3_per_atom": 8.13, "magnetic_order": "none", "covalent_groups_of_non_metals_per_formula_unit": {"C9H18N2O3": 2, "H2O": 1}, "dimensions_of_bonding": 0, "is_polar": true, "nearest_neighbours_Å": {"H–O": 0.99, "H–N": 1.02, "C–H": 1.09, "C–O": 1.23}, "neighbours": {"C1, C8 and C9": "3 H at 1.09 to 1.10 Å and 1 C at 1.52 to 1.53 Å", "C2 and C5": "1 H at 1.09 Å, 1 N at 1.45 to 1.49 Å and 2 C at 1.52 to 1.54 Å", "C3": "1 O at 1.23 Å, 1 N at 1.34 Å (O–C–N 125°) and 1 C at 1.52 Å", "C4": "2 O at 1.25 and 1.27 Å (126° apart) and 1 C at 1.54 Å", "C6": "2 H at 1.10 Å (106° apart) and 2 C at 1.53 and 1.54 Å (C–C–C 117°)", "C7": "1 H at 1.09 Å and 3 C (1 at 1.52 and 2 at 1.53 Å)", "H1": "1 O at 0.99 Å, facing 1 O at 1.75 Å (O–H···O 162°)", "H2, H3, H5, H8, H10, H11, H12, H13, H14, H15, H16, H17, H18 and H19": "1 C at 1.09 to 1.10 Å", "H4 and H9": "1 N at 1.02 to 1.04 Å, facing 1 O at 1.83 to 1.84 Å (N–H···O 154 to 164°)", "H6": "1 N at 1.03 Å, facing 1 O at 2.04 Å (N–H···O 147°)", "H7": "1 N at 1.07 Å, facing 1 O at 1.59 Å (N–H···O 176°)", "O1": "2 H at 0.99 Å (112° apart)", "O2, O3 and O4": "1 C at 1.23 to 1.27 Å", "N1": "3 H (1 at 1.03, 1 at 1.04 and 1 at 1.07 Å) and 1 C at 1.49 Å", "N2": "1 H at 1.02 Å and 2 C at 1.34 and 1.45 Å (C–N–C 121°)"}, "lowest_mixture_of_other_formulas": [{"formula": "NH3·H2O", "space_group": "Pbca", "share_of_atoms": 0.418, "formation_energy_eV_per_atom": -0.675}, {"formula": "CH4", "space_group": "I-43m", "share_of_atoms": 0.224, "formation_energy_eV_per_atom": -0.258, "structure_is_from": "the Materials Project"}, {"formula": "C", "share_of_atoms": 0.224}, {"formula": "H2O", "space_group": "R-3", "share_of_atoms": 0.134, "formation_energy_eV_per_atom": -1.067, "structure_is_from": "the Materials Project"}], "energy_above_that_mixture_meV_per_atom": 85}, "structure": {"cell": {"a": 31.916, "b": 6.183, "c": 5.53, "beta": 92.79}, "sites": [["C", "4c", 0.0416, 0, 0.794], ["C", "4c", 0.0782, 0.1434, 0.7308], ["C", "4c", 0.0986, 0.0655, 0.5026], ["C", "4c", 0.1016, 0.6802, 0.1697], ["C", "4c", 0.1379, 0.7708, 0.3324], ["C", "4c", 0.1665, 0.5887, 0.4325], ["C", "4c", 0.1848, 0.4352, 0.2484], ["C", "4c", 0.2099, 0.2588, 0.3835], ["C", "4c", 0.2125, 0.5522, 0.0737], ["H", "4c", 0.022, 0.5682, 0.082], ["H", "4c", 0.0147, 0.0251, 0.6674], ["H", "4c", 0.0327, 0.0383, 0.9765], ["H", "4c", 0.0346, 0.3923, 0.7625], ["H", "4c", 0.0505, 0.8306, 0.7883], ["H", "4c", 0.0631, 0.4085, 0.5087], ["H", "4c", 0.0833, 0.481, 0.7888], ["H", "4c", 0.1012, 0.1444, 0.8839], ["H", "4c", 0.1232, 0.8149, 0.6999], ["H", "4c", 0.1489, 0.4939, 0.5608], ["H", "4c", 0.1556, 0.8798, 0.2197], ["H", "4c", 0.1587, 0.3586, 0.1446], ["H", "4c", 0.1923, 0.6649, 0.5394], ["H", "4c", 0.1907, 0.1715, 0.5103], ["H", "4c", 0.1958, 0.6815, 0.9759], ["H", "4c", 0.2222, 0.1415, 0.2574], ["H", "4c", 0.2239, 0.4396, 0.9396], ["H", "4c", 0.2366, 0.3297, 0.4866], ["H", "4c", 0.2399, 0.6217, 0.1717], ["O", "2a", 0, 0.4785, 0], ["O", "4c", 0.0667, 0.6478, 0.2559], ["O", "4c", 0.0919, 0.1574, 0.3069], ["O", "4c", 0.1112, 0.641, 0.9541], ["N", "4c", 0.0636, 0.3692, 0.6904], ["N", "4c", 0.1231, 0.8912, 0.5359]], "relaxed_in": "r²SCAN+rVV10", "before_relaxation": {"source": "a measured one from the Crystallography Open Database", "space_group": "C2", "cell": {"a": 33.183, "b": 6.335, "c": 5.559, "beta": 92.41}, "sites": [["C", "4c", 0.0415, 0, 0.787], ["C", "4c", 0.078, 0.1361, 0.7265], ["C", "4c", 0.0978, 0.0615, 0.5024], ["C", "4c", 0.1003, 0.6727, 0.1704], ["C", "4c", 0.1355, 0.7687, 0.3281], ["C", "4c", 0.1641, 0.5936, 0.4278], ["C", "4c", 0.1834, 0.4491, 0.2453], ["C", "4c", 0.2075, 0.2754, 0.3768], ["C", "4c", 0.211, 0.5734, 0.0788], ["H", "4c", 0.016, 0.5586, 0.0784], ["H", "4c", 0.0205, 0.0139, 0.6588], ["H", "4c", 0.0309, 0.0472, 0.9399], ["H", "4c", 0.0386, 0.3741, 0.731], ["H", "4c", 0.0498, 0.8519, 0.801], ["H", "4c", 0.0668, 0.396, 0.5319], ["H", "4c", 0.0806, 0.447, 0.7829], ["H", "4c", 0.0982, 0.1307, 0.8648], ["H", "4c", 0.1264, 0.8375, 0.6807], ["H", "4c", 0.1487, 0.5042, 0.5379], ["H", "4c", 0.1511, 0.8678, 0.2276], ["H", "4c", 0.1614, 0.3814, 0.1436], ["H", "4c", 0.186, 0.6621, 0.5255], ["H", "4c", 0.19, 0.2, 0.4856], ["H", "4c", 0.195, 0.6789, 0.988], ["H", "4c", 0.2179, 0.1762, 0.259], ["H", "4c", 0.2233, 0.4758, 0.9665], ["H", "4c", 0.2301, 0.3386, 0.47], ["H", "4c", 0.2322, 0.6445, 0.1764], ["O", "2a", 0, 0.4764, 0], ["O", "4c", 0.0667, 0.6357, 0.2604], ["O", "4c", 0.0927, 0.1524, 0.3084], ["O", "4c", 0.1092, 0.6347, 0.9526], ["N", "4c", 0.0647, 0.3603, 0.6894], ["N", "4c", 0.1206, 0.8836, 0.534]]}}, "measured": ["Measured at 150 K: a = 33.183 Å, b = 6.335 Å, c = 5.559 Å and β = 92.41° (Acta Crystallographica C, 1999; COD 2009324). The relaxed volume is 6.6% smaller. In the measured cell, the relaxed fractional coordinates put every atom but H within 0.15 Å of its measured place, and every H within 0.30 Å. A measured place of H is often rough, above all where it was found with X-rays, which hardly see H and put it too near the atom that it is bonded to."], "notes_on_the_results": {"notes": ["DFT reaches this structure both by itself and after a learned potential has taken the relaxation's first steps. No distortion of lower symmetry was looked for, except any that an order of spins or orbitals brings, so the crystal may be unstable against one.", "Its volume ends 7% smaller than in the measured structure from which it began. The calculation leaves out thermal and zero-point expansion.", "The strongest bonds, judged by their lengths, form separate C₉H₁₈O₃N₂ and H₂O groups, and the shortest contact between those is H–O at 1.59 Å. That joins two of one kind of part, and not parts of different kinds. Between atoms other than H it is O–N at 2.65 Å.", "No moments survive from a start with parallel spins.", "The band gap is indirect, from the zone-boundary point k = (0.5, 0.5, 0) to a point near k = (0.38, 0, −0.42). The least direct gap lies at a point near k = (0.57, 0.02, −0.36). Here k is in the reciprocal axes of the conventional cell."]}, "run_times": {"relaxation_and_ground_state": ["The learned potential PET-MAD, first guess at the structure, which DFT may not use (67 atoms): 41 s on 4 vCPUs (AMD EPYC).", "r²SCAN+rVV10 single point, 2 runs (67 atoms, 20 k-points, spin-polarised): 26 to 30 s each on 16 vCPUs (Intel Xeon).", "r²SCAN+rVV10 relaxation, 4 runs (67 atoms): from 19 s (12 k-points, 10 steps) to 43 s (20 k-points, 12 steps) on 16 vCPUs (Intel Xeon), summing to 2.0 min.", "r²SCAN+rVV10 single point with band energies, 3 runs (67 atoms, 20 k-points): from 14 s (bands at 10 k-points) to 37 s (bands at 45 k-points) on 16 vCPUs, summing to 66 s.", "Together these used 68 vCPU-minutes."]}}